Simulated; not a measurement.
{"formula": "TiVCr", "space_group": "Cmcm", "property": "plasma frequency and Fermi velocity", "method": {"name": "r²SCAN", "program": "The DFT code and BoltzTraP2 26.3.1", "known_error": "In our tests on 28 metals, its plasma frequencies missed the measured ones by 13% in the median and were mostly too high, most of all in the magnets Fe and FeSn, at 1.7 and 2.6 times the measured."}, "notes": ["BoltzTraP2 interpolated the bands from 1408 irreducible k-points. The sums over the Fermi surface are at 300 K, without spin–orbit coupling. The plasma frequency is Drude's, unscreened. All electrons are taken to have one mean free path λ, which isn't calculated. Correlations that make electrons heavier are left out.", "These are the figures of the magnetic order that is given, and can change much with that order.", "The remaining notes are on the crystal's structure and ground state.", "r²SCAN puts the magnetic metals Cr, Fe and Co too low in energy beside many of their compounds, so one that has been made can seem unstable, most of all where that element is among its competing phases.", "r²SCAN can give a metal moments that are too large, or that the real one lacks, and can choose the wrong order."], "values": {"plasma_frequency_eV": 3.54, "rms_fermi_velocity_1e5_m_per_s": 2.51, "resistivity_times_mean_free_path_1e-16_ohm_m2": 10.7, "lowest_plasma_frequency_eV": 2.4, "highest_plasma_frequency_eV": 4.39, "resistivity_times_mean_free_path_along_best_axis_1e-16_ohm_m2": 6.64, "resistivity_times_mean_free_path_along_worst_axis_1e-16_ohm_m2": 25.7}, "structure": {"cell": {"a": 3.048, "b": 12.791, "c": 4.394}, "sites": [["Ti", "4c", 0, 0.0819, 0.25], ["V", "4c", 0, 0.7607, 0.25], ["Cr", "4c", 0, 0.409, 0.25]], "relaxed_in": "r²SCAN", "starting_structure": "a calculated one from the Alexandria database"}, "ground_state": {"method": "r²SCAN", "program": "dft", "energy_above_hull_meV_per_atom": 77, "magnetic_order": "antiferromagnetic"}, "notes_on_the_results": {"notes": ["The plasma frequency is 4.39 eV along a, 3.53 along c and 2.40 along b, with a root mean square of 3.54. On their own k-mesh, these sums have 1.08 states per eV and atom at the Fermi level.", "The resistivity times λ is 6.64 × 10⁻¹⁶ Ω m² along a, 11.1 along c and 25.7 along b, with a harmonic mean of 10.7."]}, "run_times": {"this_property": ["r²SCAN single point with band energies, 9 runs (12 atoms, 560 k-points, spin-polarised): from 13 s (bands at 90 k-points) to 75 s (bands at 469 k-points) on 16 vCPUs, summing to 7.7 min.", "BoltzTraP2, band interpolation and Boltzmann transport, 4 runs (12 atoms, 28 bands): from 7 s (225 irreducible k-points) to 17 s (1,408 irreducible k-points) on 4 vCPUs (AMD EPYC), summing to 43 s.", "Together these used 2.1 vCPU-hours."]}}